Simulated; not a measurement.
{"series": "S atoms through sheets with a six-atom hole (one ring)", "what_changes": "the sheet", "about": "These values are gathered from the members' own records, and the series may have further members that aren't given here. A pair of members is compared in the methods that have both. The methods disagree on it if two put it in opposite orders, each by more than any stated margin, and it's otherwise too close to tell if one is within that margin. Signs are counted likewise. A percentage is null where the mean size is within the margin. Agreement between methods doesn't show that they're right.", "quantities": [{"quantity": "the barrier for one neutral atom to pass through, from where it lands on the upper face (0 where it falls into the opening; a low one can hide a deep trap, as it leaves out the energy to get away), in eV", "methods_and_checks": ["Plane-wave PAW DFT in VASP 6.6.1, on a neutral, free-standing sheet. r²SCAN+rVV10 (in TaS₂ and NbS₂, rev-vdW-DF2) relaxed the minima and paths, which the learned potential PET-MAD-S 1.6 proposed, and the other functionals are single points at its structures. Energies are static, with no zero-point terms. This kind missed its only measured barrier: r²SCAN+rVV10 gives 4.2 eV for H through flat graphene, four times the 1.0 eV that one lab infers for it (Sun et al., arXiv:1912.09220), perhaps of another process. H's binding to graphene is within 3% of a value inferred from its lifetime on graphite, and Si's bond in graphene's vacancy within 4% of its imaged length. Six of seven observed sites or moments are right. The exception is H on h-BN, which is seen on B in a thin film, and here rests unbonded. Nothing is checked for the chalcogenides, or for a barrier at a defect. The search can miss a lower path or minimum. Two random cases that were searched again, harder and from another seed, gave the same within 1 meV, which is too few to say how often. The cell's size is still untested for atoms. The other functionals are at the main one's lattice constant, so part of their spread is strain. In graphene and h-BN, RPBE gains about 0.8 eV for each Å by which the sheet's bonds lengthen in all, which can be most of a low barrier, and rev-vdW-DF2 a third of that. "], "members": [{"member": "graphene", "note": "From above the atom relaxes as far as it does from below, so no barrier was found on the way in. What holds it back is the depth of its minimum. In r²SCAN+rVV10 the opening holds the atom 6.7 eV more tightly than the perfect sheet's face does, so getting away costs more than passing.", "r²SCAN+rVV10": 0.0}, {"member": "monolayer h-BN", "note": "From above the atom relaxes as far as it does from below, so no barrier was found on the way in. What holds it back is the depth of its minimum. In r²SCAN+rVV10 the opening holds the atom 5.2 eV more tightly than the perfect sheet's face does, so getting away costs more than passing.", "r²SCAN+rVV10": 0.0}]}, {"quantity": "the atom's binding energy in the deepest minimum that was found at the opening with the sheet's atoms in their places, from the free atom (positive where it binds), in eV", "methods_and_checks": ["Plane-wave PAW DFT in VASP 6.6.1, on a neutral, free-standing sheet. r²SCAN+rVV10 (in TaS₂ and NbS₂, rev-vdW-DF2) relaxed the minima and paths, which the learned potential PET-MAD-S 1.6 proposed, and the other functionals are single points at its structures. Energies are static, with no zero-point terms. This kind missed its only measured barrier: r²SCAN+rVV10 gives 4.2 eV for H through flat graphene, four times the 1.0 eV that one lab infers for it (Sun et al., arXiv:1912.09220), perhaps of another process. H's binding to graphene is within 3% of a value inferred from its lifetime on graphite, and Si's bond in graphene's vacancy within 4% of its imaged length. Six of seven observed sites or moments are right. The exception is H on h-BN, which is seen on B in a thin film, and here rests unbonded. Nothing is checked for the chalcogenides, or for a barrier at a defect. The search can miss a lower path or minimum. Two random cases that were searched again, harder and from another seed, gave the same within 1 meV, which is too few to say how often. The cell's size is still untested for atoms. The other functionals are at the main one's lattice constant, so part of their spread is strain. In graphene and h-BN, RPBE gains about 0.8 eV for each Å by which the sheet's bonds lengthen in all, which can be most of a low barrier, and rev-vdW-DF2 a third of that. "], "members": [{"member": "graphene", "r²SCAN+rVV10": 7.32, "HSE06+D3(BJ)": 7.55, "rev-vdW-DF2": 7.71, "RPBE+D3(0)": 7.37}, {"member": "monolayer h-BN", "r²SCAN+rVV10": 5.9, "HSE06+D3(BJ)": 5.99, "rev-vdW-DF2": 6.07, "RPBE+D3(0)": 5.77}], "agreement": {"margin": 0.1, "all methods": {"on_each_member's_sign": {"agree": 2, "disagree": 0}, "on_each_pair's_order": {"agree": 1, "disagree": 0}}, "HSE06+D3(BJ) against r²SCAN+rVV10": {"on_each_member's_sign": {"agree": 2, "disagree": 0}, "on_each_pair's_order": {"agree": 1, "disagree": 0}, "mean_difference": 0.16, "mean_absolute_difference_as_percent_of_the_mean_size": 2.4, "mean_absolute_difference_in_changes_between_members_as_percent_of_their_mean_size": 9.9}, "rev-vdW-DF2 against r²SCAN+rVV10": {"on_each_member's_sign": {"agree": 2, "disagree": 0}, "on_each_pair's_order": {"agree": 1, "disagree": 0}, "mean_difference": 0.28, "mean_absolute_difference_as_percent_of_the_mean_size": 4.2, "mean_absolute_difference_in_changes_between_members_as_percent_of_their_mean_size": 15.5}, "RPBE+D3(0) against r²SCAN+rVV10": {"on_each_member's_sign": {"agree": 2, "disagree": 0}, "on_each_pair's_order": {"agree": 1, "disagree": 0}, "mean_difference": -0.04, "mean_absolute_difference_as_percent_of_the_mean_size": 1.4, "mean_absolute_difference_in_changes_between_members_as_percent_of_their_mean_size": 12.7}}}]}